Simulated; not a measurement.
{"formula": "Sr3WN4", "space_group": "Pmn2_1", "property": "point defect", "of": {"defect": "Li on Sr's site", "site": ["Sr", "2a", 0, 0.1437, 0]}, "method": {"name": "r²SCAN supercell at one k-point, searched from several starting structures in PBEsol, corrected for its size, and set against HSE06's band edges", "program": "VASP 6.6.1, with our DFT code for the band edges and the permittivity, and pydefect 0.10.1 for the correction", "known_error": "Twenty-four acceptors' levels were 0.26 eV from measured ones on average, and mostly too deep, and localised holes were up to 0.8 eV too deep; formation energies were 0.5 eV off for Schottky and Frenkel pairs, nearly all in halides, and a like calculation of neutral oxygen vacancies was 0.8 eV off."}, "notes": ["Charges from +1 to −1 were calculated, in a supercell of 64 atoms whose images lie 11.4 Å apart. There, at one mean-value k-point, away from Γ, VASP relaxed eleven defect structures with PBEsol, and then, with r²SCAN, the best at each charge that the defect held. A relaxation stops, often at its first step in the second functional, once it is predicted to gain under 4 meV more in the first or 8 meV in the second, and that gain is counted. One that runs out of steps may have up to 50 meV left. The size correction (after Kumagai and Oba) uses a static permittivity of 8.9 to 11.7 by axis. Of two sites it is on the one that is lowest at a charge of −1, by 0.10 eV in PBEsol. Its other charges were started only there, and on another site its levels may differ.", "The remaining notes are on the crystal's structure and ground state.", "The gap in r²SCAN is typically 20 to 30% too narrow, by our tests."], "caution": "Some of these results are doubtful; see the notes after them.", "values": {"host_band_gap_eV": 3.13, "stable_charges": [0, -1], "further_charges_may_be_stable": true, "transition_levels": [{"charges": "0/-1", "above_valence_band_eV": 0.58, "below_conduction_band_eV": 2.55, "kind": "hole localised at the defect"}], "formation_energy_with_fermi_level_at_valence_band_top_eV": {"0": 2.29, "-1": 2.87}, "formation_energy_with_fermi_level_in_mid_gap_eV": 1.31, "growth_for_these_energies": {"favours_the_defect": "most", "chemical_potentials_from_elements_at_0_K_eV": {"Li": -0.61, "Sr": -0.89}, "in_equilibrium_with": ["N₂ gas at 1000 K and 1 bar", "solid Sr₅W₂N₇ (structure by analogy)", "solid Li₆WN₄ from the Materials Project"]}, "unpaired_electrons": {"0": 1, "-1": 0}, "capture_of_a_carrier": {"charge_before": 0, "captures": "electron", "zero_phonon_line_eV": 2.55, "relaxation_energy_eV": 0.37, "mean_phonon_energy_meV": 56, "huang_rhys_factor": 6.6, "classical_barrier_to_nonradiative_capture_eV": 3.23, "emission_peak_if_radiative_eV": 2.18, "emission_width_at_300_K_eV": 0.38}}, "structure": {"cell": {"a": 7.922, "b": 6.885, "c": 5.69}, "sites": [["Sr", "2a", 0, 0.1437, 0], ["Sr", "4b", 0.2433, 0.3255, 0.4989], ["W", "2a", 0, 0.821, 0.4662], ["N", "2a", 0, 0.0878, 0.5459], ["N", "2a", 0, 0.8161, 0.142], ["N", "4b", 0.2023, 0.692, 0.5525]], "relaxed_in": "r²SCAN", "starting_structure": "a calculated one from the Open Quantum Materials Database"}, "ground_state": {"method": "r²SCAN", "program": "our DFT code", "energy_above_hull_meV_per_atom": 49, "magnetic_order": "none"}, "notes_on_the_results": {"notes": ["Aligned by the mean electrostatic potential, HSE06's valence-band top lies 0.49 eV below r²SCAN's, and its conduction-band bottom 0.16 eV above r²SCAN's, whose gap is 2.48 eV with the supercell's settings. These values leave out spin–orbit coupling, which hardly changes the ground state's gap. Unless it is said below, a deep level stays put while those edges move, so its depth changes by that edge's shift.", "At the level (0/−1) the hole is localised on and around one N (one with 3 Sr and 1 W neighbours). Its energy is taken from the orbital that it empties, in the distorted cell with that orbital filled, since r²SCAN would spread it out, and moves with the valence-band top from r²SCAN to HSE06. It isn't known whether the defect can turn positive, since no starting structure put a second hole into the first one's distortion.", "At a charge of −1, it has 3 N at 2.01 to 2.24 Å, where Sr had 4 N at 2.40 to 2.63 Å (of which 1 N is now 3.76 Å away), and lies 0.8 Å off the site. At a charge of 0 the defect has the localised hole. 39% of its orbital is on one N, with 44% in all on two more N nearby. The first N's bond to W, of 1.87 Å, lengthens by 0.01 Å, and its 3 bonds to Sr, of 2.48 to 2.92 Å, lengthen by between 0.05 and 0.10 Å.", "At a charge of 0 the defect can capture an electron from the conduction-band bottom, which frees 2.55 eV. The atoms then move, by 2.1 amu^½ Å in mass-weighted distance, and give 0.37 eV to phonons, so the emission peaks at 2.18 eV. Of that relaxation, 0.18 eV is the correction for the cell's size, mostly for the ions' polarisation beyond it. The motion and its forces are only those within the cell. By the forces that set off that motion, the phonons' mean energy is 56 meV, and so the Huang–Rhys factor is 6.6. That makes the band 0.34 eV wide at half its height in the cold, and 0.38 eV at 300 K. The two states' parabolas cross 3.2 eV up, which is the classical barrier to capture without light. Any error in HSE06's gap passes into these energies. Stiff modes rule the phonons' mean energy, so the Huang–Rhys factor is a lower bound. In our tests in GaN, this method's emission peaks were 0.15 to 0.9 eV too low.", "N₂ is taken as no richer than at 1000 K and 1 bar, and all else is at 0 K. With the Fermi level less than 0.26 eV below the conduction-band bottom its energy is below zero, so it would form until it had pushed the Fermi level back.", "Only the nearest neighbours are listed, so longer bonds may be left out. HSE06 often makes so wide a gap too narrow, by a few tenths of an eV or, in the widest, by over 2 eV, so levels may lie further from one edge or both than is given, and one just inside the true gap may be missed. The edges' error also passes into the formation energies of charged states, and of those with a shallow or localised carrier.", "The remaining notes are on the crystal's structure and ground state.", "The crystal lies 49 meV per atom above another structure of this formula, one built by analogy with a form of Sr₃MoN₄, in space group C2/c."]}, "run_times": {"this_property": ["Our DFT code, r²SCAN single point (16 atoms, 36 k-points): 10 s on 4 vCPUs (AMD EPYC).", "Our DFT code, HSE06 single point with band energies (16 atoms, 36 k-points, bands at 1 k-point): 65 s on 16 vCPUs (AMD EPYC).", "Our DFT code, r²SCAN single point with band energies (16 atoms, 90 k-points, bands at 4 k-points): 20 s on 4 vCPUs (AMD EPYC).", "Our DFT code, r²SCAN DFPT Γ-point phonons, permittivity and Born charges with their ground state (16 atoms, 48 k-points, further k-points of its own for the field's response): 57 s on 16 vCPUs (AMD EPYC).", "pydefect, finite-size charge corrections, 23 runs: 2 to 3 s each on 4 vCPUs (AMD EPYC), summing to 51 s.", "Its runs, timed or not, include those on the perfect crystal, and any on an element, but not those behind its hull of competing phases."]}}